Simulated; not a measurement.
{"formula": "Cs2NaYBr6", "space_group": "P2_1/c", "property": "orbital make-up of the electronic states", "method": {"name": "r²SCAN+rVV10, with Löwdin's projections of the states", "program": "our DFT code", "known_error": "In our tests on 61 crystals, our DFT code and VASP agreed within 0.05 eV on a centre and 1 point on a share nine times in ten, but another choice of orbitals often changes a share by 10 to 60% of itself, and typically moves a centre by 0.1 eV, or by 0.3 for an early metal's d and 0.7 for a metal's p."}, "notes": ["Our DFT code projects the states on free atoms' orbitals, made orthogonal by Löwdin's method, and our own script averages over energy, so counts and shares are approximate.", "A shell's centre is the mean energy of the middle 80% of its filled states, over all its element's atoms, and its marks are the means around their 10% and 90% points. Its count includes its share of the bonds, so a formally empty shell has one too.", "Energies are from the valence-band top, and states are counted down to −17 eV. A shell may have gaps between its marks, so its centre is a mean and needn't be a level. Weight in a distant band can pull a mark far out, and the centre too.", "The shares of the highest filled and the lowest empty state are means over any states that are degenerate with them. Those within 0.3 eV can differ, since a flatter band nearby can outweigh that state.", "The rest of the states lies in shells that aren't named, such as most elements' outer s, or in no orbital, as between the atoms. Most metals' empty p shells aren't projected on, so their neighbours' counts and shares take in part of that weight.", "The empty d shell of Cs isn't projected on, so the other atoms' shares take in part of that weight.", "The d shell of Y is wide enough to take in part of the neighbours' states, so its weight in the filled states can be too high.", "These states are calculated without spin–orbit coupling, which would split Br 4p and Cs 5p.", "The remaining notes are on the crystal's structure and ground state.", "The gap of a halide in r²SCAN+rVV10 is typically 25 to 35% too narrow, by our tests."], "values": {"filled_shells": {"Cs 5p": {"electrons_per_atom": 6.0, "centre_eV": -6.49, "lower_mark_eV": -6.5, "upper_mark_eV": -6.4}, "Y 4d": {"electrons_per_atom": 1.7, "centre_eV": null, "lower_mark_eV": null, "upper_mark_eV": -1.2}, "Br 4p": {"electrons_per_atom": 5.6, "centre_eV": -1.08, "lower_mark_eV": -2.1, "upper_mark_eV": -0.3}}, "shares_within_0.3_eV_of_the_valence_band_top_percent": {"Br 4p": 99, "the rest": 1}, "shares_within_0.3_eV_of_the_conduction_band_bottom_percent": {"Y 4d": 80, "Br 4p": 10, "the rest": 11}, "shares_of_the_highest_filled_state_percent": {"Br 4p": 100}, "shares_of_the_lowest_empty_state_percent": {"Y 4d": 77, "Br 4p": 10, "the rest": 13}}, "structure": {"cell": {"a": 7.95, "b": 7.905, "c": 13.739, "beta": 125.35}, "sites": [["Cs", "4e", 0.2488, 0.0075, 0.7496], ["Na", "2a", 0, 0, 0], ["Y", "2d", 0.5, 0, 0.5], ["Br", "4e", 0.2268, 0.234, 0.4854], ["Br", "4e", 0.2532, 0.7402, 0.4863], ["Br", "4e", 0.2815, -0.0005, 0.2536]], "relaxed_in": "r²SCAN+rVV10", "starting_structure": "a calculated one from the Alexandria database"}, "ground_state": {"method": "r²SCAN+rVV10", "program": "our DFT code", "energy_above_hull_meV_per_atom": 0, "magnetic_order": "none"}, "notes_on_the_results": {"notes": ["Part of Y 4d lies far down, among the s bands, which pull its lower mark down to −13.0 eV, and can pull its centre too, which comes out at −2.79 eV, so neither is given as a value.", "The highest energy at which Cs 5p holds most of the states is −6.41 eV, and the next band begins 3.40 eV above that."]}, "run_times": {"this_property": ["Our DFT code, r²SCAN+rVV10 single point with density of states (20 atoms, 48 k-points, 245-point k-mesh for the density of states): 95 s on 16 vCPUs (Intel Xeon)."]}}